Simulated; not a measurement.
{"formula": "Am2CrGa6", "space_group": "Fm-3m", "property": "magnetic ground state among collinear orders", "method": {"name": "r²SCAN", "program": "dft", "known_error": "On compounds of Ce, Yb and the actinides in our tests, it told rightly whether a magnet has a net moment or is an antiferromagnet in 29 of 41, and gave moments to 30 of 43 that have no magnetic order."}, "notes": ["The moments are spins alone, and a site's is that within a sphere whose radius is about 0.4 of its atom's shortest bond.", "The values with spin–orbit coupling rest on a further run, with no atom moved and the spins started along c. All the others leave it out.", "The polarisation is averaged over about 0.1 eV.", "Moments that are too large can reverse the polarisation's sign, as they do in iron.", "Nearly all the compounds of Am from which the hull is built are copies of like elements' compounds, so a missing competing phase is likelier than usual.", "r²SCAN puts the magnetic metals Cr, Fe and Co too low in energy beside many of their compounds, so one that has been made can seem unstable, most of all where that element is among its competing phases.", "A partly filled 5f shell has several states in r²SCAN, and a calculation can end in one that is up to 0.1 eV per atom above the lowest, with another gap and another ranking of the magnetic orders. In our tests, r²SCAN's volumes for metals with moments on americium ran from 4 to 15% too large. In our tests against measurement, r²SCAN bound trivalent americium too weakly, by about 0.8 eV for each Am atom, and tetravalent by 0.4. So it can make americium divalent where it really isn't.", "The moments on americium are the spins alone, without the orbital moment. In trivalent americium, the usual kind, the orbital moment cancels the spin, so americium may really have no moment.", "The fillings of the 5f orbitals in these states weren't compared, so some of the difference between them may not be a coupling of the spins.", "In our tests r²SCAN made most magnetic metals' net moments too large, a few by over half. A weak moment can be several times too large, and even a large one may not be real.", "DFT can miss strong correlation in the 5f bands of americium, so the real states at the Fermi level may be quite different."], "caution": "Some of these results are doubtful; see the notes after them.", "structure": {"cell": {"a": 8.907}, "sites": [["Am", "8c", 0.25, 0.25, 0.25], ["Cr", "4a", 0, 0, 0], ["Ga", "24e", 0.2887, 0, 0]], "relaxed_in": "r²SCAN", "starting_structure": "a calculated one, made by putting other elements into a structure from the Materials Project or the Crystallography Open Database, with its cell estimated from like compounds, by learned potentials and a fit to DFT's volumes"}, "values": {"magnetic_order": "ferrimagnetic", "kind_of_order_is_decided_in_this_method": true, "net_moment_μB_per_formula_unit": 10.22, "magnetisation_T": 0.67, "site_moments_μB": {"Am": 6.39, "Cr": -3.18}, "spin_polarisation_at_fermi_level_percent": 25, "with_spin_orbit": {"sizes_of_spin_moments_μB": {"Am": 6.15, "Cr": 3.18}, "net_spin_moment_μB_per_formula_unit": 9.69}, "without_it_on_the_same_k_points": {"sizes_of_spin_moments_μB": {"Am": 6.38, "Cr": 3.22}, "net_spin_moment_μB_per_formula_unit": 10.04}, "list_of_orders": [{"order": "the ground state's order (spins opposed in all of the Am–Cr pairs at 3.85 Å and none of the Am–Am pairs at 4.45 Å)", "energy_meV_per_magnetic_atom": -115}, {"order": "spins opposed in 3/4 of the Am–Cr pairs at 3.85 Å and half of the Am–Am pairs at 4.45 Å", "energy_meV_per_magnetic_atom": -108}, {"order": "spins opposed in half of the Am–Cr pairs at 3.85 Å and 2/3 of the Am–Am pairs at 4.45 Å", "energy_meV_per_magnetic_atom": -97}, {"order": "parallel spins", "energy_meV_per_magnetic_atom": 0}]}, "ground_state": {"method": "r²SCAN", "program": "dft", "energy_above_hull_meV_per_atom": 9}, "notes_on_the_results": {"notes": ["By their coarse meshes of k-points, the list's energies can be several meV off.", "Spins are opposed in all of the Am–Cr pairs at 3.86 Å and in none of the Am–Am pairs at 4.45 Å.", "This is the lowest state found from seven collinear starts. The list's distances and energies, per Am or Cr atom, are from rougher runs with fewer k-points, on the structure relaxed from parallel spins. With the two compared states relaxed and with the full k-points, this state lies 125 meV per Am or Cr atom below parallel spins. The list leaves out further states, from −79 up.", "Spin–orbit coupling takes the ground state's density of states at the Fermi level from 0.42 to 0.51 per eV per atom."]}}